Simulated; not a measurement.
{"formula": "K2Mg(NH2)4", "space_group": "P2_1/c", "property": "Seebeck coefficient against doping and temperature", "of": {"carriers": "electrons"}, "method": {"name": "Boltzmann equation at a constant relaxation time, on HSE06's bands with spin–orbit coupling, as our own script fitted them to its levels and r²SCAN's", "program": "The DFT code and BoltzTraP2 26.3.1", "known_error": "In our only tests with gaps over 1 eV in r²SCAN, on three oxides and TiCoSb, whose gaps reach 2.2 eV, it fell short of all 14 measured coefficients, typically by a third. Our checks add no k-points between the lines that a note describes, so a value can occasionally be off by several times what they show, above all where many bands cross near an edge, as in a supercell."}, "notes": ["Each mass is that of one parabolic band with as many electrons and the same conductivity or Seebeck coefficient.", "The values without an axis are for grains of all orientations side by side. In so low a symmetry the axes are the conductivity's principal ones, which are found anew at each doping and temperature.", "While one sign of carrier conducts, the coefficient depends on how the relaxation time changes with energy, and not on its length. The second set of values has scattering in proportion to the density of states, which in doped crystals missed measurements by more, nearly always falling short, and sometimes had the wrong sign.", "The highest power factor is sought among the dopings of 10¹⁷ to 10²¹ per cm³ that give the coefficient the carriers' own sign, and leave the Fermi level within 0.5 eV of the gap.", "Doping only moves the Fermi level in the static crystal's bands, which is crude at 10²¹ per cm³. Phonon drag and polarons are left out, and whether the crystal can be so doped or so heated isn't calculated.", "The remaining notes are on the crystal's structure and ground state.", "The gap in r²SCAN is typically 20 to 30% too narrow, by our tests."], "caution": "Some of these results are doubtful; see the notes after them.", "values": {"net_doping_per_cm3": [1e+18, 1e+19, 1e+20, 1e+21], "seebeck_coefficient_microvolt_per_K": {"300 K": [-394, -205, -65, null], "600 K": [-485, -290, -118, null], "900 K": [-538, -342, -159, null]}, "seebeck_coefficient_with_scattering_by_density_of_states_microvolt_per_K": {"300 K": [-350, -164, -42, null], "600 K": [-437, -244, -82, null], "900 K": [-489, -293, -116, null]}, "seebeck_coefficient_by_axis_microvolt_per_K": {"best conducting": {"300 K": [-394, -204, -65, null], "600 K": [-485, -289, -118, null], "900 K": [-537, -340, -157, null]}, "second": {"300 K": [-394, -204, -65, null], "600 K": [-485, -290, -118, null], "900 K": [-538, -342, -159, null]}, "third": {"300 K": [-395, -205, -65, null], "600 K": [-486, -291, -119, null], "900 K": [-540, -343, -160, null]}}, "conductivity_over_relaxation_time_1e18_per_ohm_m_s": {"300 K": [0.06, 0.59, 5.7, null], "600 K": [0.058, 0.58, 5.6, null], "900 K": [0.056, 0.56, 5.4, null]}, "conductivity_over_relaxation_time_by_axis_1e18_per_ohm_m_s": {"best conducting": {"300 K": [0.063, 0.63, 6.0, null], "600 K": [0.061, 0.61, 5.9, null], "900 K": [0.059, 0.59, 5.7, null]}, "second": {"300 K": [0.062, 0.61, 5.8, null], "600 K": [0.06, 0.59, 5.7, null], "900 K": [0.058, 0.58, 5.6, null]}, "third": {"300 K": [0.054, 0.54, 5.2, null], "600 K": [0.053, 0.53, 5.1, null], "900 K": [0.052, 0.51, 5.0, null]}}, "fermi_level_above_the_conduction_band_bottom_eV": {"300 K": [-0.05, 0.02, 0.16, null], "600 K": [-0.16, -0.03, 0.15, null], "900 K": [-0.29, -0.11, 0.12, null]}, "conductivity_mass_in_electron_masses": {"300 K": [0.47, 0.47, 0.5, null], "600 K": [0.49, 0.49, 0.51, null], "900 K": [0.5, 0.5, 0.52, null]}, "seebeck_mass_in_electron_masses": {"300 K": [0.46, 0.46, 0.48, null], "600 K": [0.47, 0.47, 0.48, null], "900 K": [0.47, 0.47, 0.48, null]}, "highest_power_factor_over_relaxation_time_1e10_W_per_m_K2_s": {"300 K": 2.8, "600 K": 7.8, "900 K": 14}, "doping_at_that_power_factor_per_cm3": {"300 K": 3e+19, "600 K": 8e+19, "900 K": 1e+20}, "seebeck_coefficient_at_that_power_factor_microvolt_per_K": {"300 K": -136, "600 K": -135, "900 K": -140}, "gap_of_these_bands_eV": 3.96}, "structure": {"cell": {"a": 7.34, "b": 6.941, "c": 13.411, "beta": 104.22}, "sites": [["K", "4e", 0.0867, 0.1328, 0.3935], ["K", "4e", 0.4116, 0.6531, 0.1035], ["Mg", "4e", 0.2052, 0.2048, 0.1528], ["N", "4e", 0.0666, 0.7264, 0.4418], ["N", "4e", 0.2704, 0.5385, 0.7422], ["N", "4e", 0.2323, 0.0553, 0.7464], ["N", "4e", 0.3865, 0.2437, 0.0555], ["H", "4e", 0.1029, 0.6082, 0.4877], ["H", "4e", 0.192, 0.657, 0.7476], ["H", "4e", 0.1637, 0.7248, 0.3988], ["H", "4e", 0.134, 0.0196, 0.7853], ["H", "4e", 0.402, 0.5945, 0.7541], ["H", "4e", 0.3841, 0.119, 0.0145], ["H", "4e", 0.3527, 0.005, 0.7943], ["H", "4e", 0.4774, 0.75, 0.4022]], "relaxed_in": "r²SCAN", "starting_structure": "a calculated one from the Materials Project"}, "ground_state": {"method": "r²SCAN", "program": "dft", "energy_above_hull_meV_per_atom": 0, "magnetic_order": "none"}, "notes_on_the_results": {"notes": ["The bands are r²SCAN's, corrected by a fit to HSE06's own levels at 34 k-points. Near the edges the fit misses a point that is left out of it by about 1 meV, on average.", "The bands have a gap of 3.96 eV, against a gap of 3.07 eV in r²SCAN with spin–orbit coupling.", "The sums count the calculated bands' states within 1.2 eV of the band edges, with BoltzTraP2's limit on the Fermi function's argument (fd._FD_XMAX) set to 60. For the second set, our script finds the mean squared velocity at each energy in bins of 0.005 meV, on up to eight randomly shifted k-meshes.", "BoltzTraP2 interpolated the bands from 554 k-points that symmetry leaves distinct, and misses further points near the edges by about 1 meV. The crystal's lattice planes lie up to 13.0 Å apart, so each k-point near a band edge was put on a line of 16 across the zone, at right angles to those planes. As a check, the sums were repeated with lines of half as many, and with a Fourier series that is smoother from one line to the next, each time with other random shifts. That changes the given tables of Seebeck coefficients and conductivities by 1% or less, with a coefficient's size taken as at least 86 μV/K and at most 500.", "A null Seebeck coefficient at one doping is where the Fermi level would lie over 0.5 eV beyond the gap, which wasn't calculated."]}, "run_times": {"this_property": ["r²SCAN+SOC single point with band energies, 5 runs (60 atoms, 18 k-points): from 28 s (bands at 4 k-points) to 3.0 min (bands at 39 k-points) on 16 vCPUs (Intel Xeon), summing to 8.0 min.", "Gaussian-process model of a hybrid's correction to the bands, 3 runs: 2 to 3 s each on 4 vCPUs (Intel Xeon), summing to 7 s.", "HSE06+SOC single point with band energies, 5 runs (60 atoms, 9 k-points, bands at 6 k-points, light settings): 2.8 to 4.7 min each on 32 vCPUs (Intel Xeon), summing to 18 min.", "r²SCAN+SOC single point with band energies, 7 runs (60 atoms, 18 k-points, bands at 63 k-points): 72 s to 12 min each on 16 vCPUs (Intel Xeon), summing to 35 min.", "BoltzTraP2, band interpolation and Boltzmann transport, 3 runs (60 atoms, 18 bands): from 21 s (280 irreducible k-points) to 27 s (554 irreducible k-points) on 4 vCPUs (AMD EPYC), summing to 73 s.", "Together these used 21 vCPU-hours."]}}